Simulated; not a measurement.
{"series": "Core levels of the products of the adsorption of TiI4 on bare silicides and aluminides", "what_changes": "the compound", "about": "These values are gathered from the members' own records, and the series may have further members that aren't given here. A pair of members is compared in the methods that have both. The methods disagree on it if two put it in opposite orders, each by more than any stated margin, and it's otherwise too close to tell if one is within that margin. Signs are counted likewise. A percentage is null where the mean size is within the margin. Agreement between methods doesn't show that they're right.", "quantities": [{"quantity": "Ti 2p3/2 binding energy from the Fermi level, in eV", "methods_and_checks": ["Plane-wave PAW DFT in VASP 6.6.1, as the difference of total energies with and without a core hole, corrected on a surface for the hole's periodic images. Each functional takes the same structure, which r²SCAN+rVV10 in our DFT code relaxed, mostly from a learned potential's proposal. Each element's binding energies are tied to one measured line, so the functionals' agreement on their size shows little, and it's their changes between members that test them. The runs have a frozen core, and on our test molecules r²SCAN's 2p shifts of Al, Si, P and S were on average 6 to 7% larger than all-electron PySCF's, by up to 0.6 eV, and some metals' were off by as large a share or more. A small shift whose initial- and final-state parts nearly cancel can be off by a larger one. A member with unlike atoms of an element gives the sort that its note names. Unless the quantity names an element, that atom can be of another element from one member to the next, as the one that binds comes first. Outside metals each face has its own zero, its vacuum level, so a change of binding energy between faces includes that of their potentials, and spectra wouldn't show it as it stands. Members can differ in their site and coverage, and their own records have the known errors."], "members": [{"member": "bare CoSi₂(111), ending in a Si–Co–Si trilayer", "note": "The runs have no spin, and for such a Ti cases with and without spin compare poorly.", "RPBE": 454.24, "PBEsol": 454.22}, {"member": "bare NiSi(010), in the setting Pnma, whose b is the shortest axis", "note": "The runs have no spin, and for such a Ti cases with and without spin compare poorly.", "RPBE": 454.17, "PBEsol": 454.15}, {"member": "bare NiAl(110)", "note": "The runs have no spin, and for such a Ti cases with and without spin compare poorly.", "RPBE": 454.82, "PBEsol": 454.8}, {"member": "bare RuAl(110)", "note": "The runs have no spin, and for such a Ti cases with and without spin compare poorly.", "RPBE": 454.5, "PBEsol": 454.49}]}, {"quantity": "shift from free TiI4's Ti bonded to 4 I, in eV", "methods_and_checks": ["Plane-wave PAW DFT in VASP 6.6.1, as the difference of total energies with and without a core hole, corrected on a surface for the hole's periodic images. Each functional takes the same structure, which r²SCAN+rVV10 in our DFT code relaxed, mostly from a learned potential's proposal. Each element's binding energies are tied to one measured line, so the functionals' agreement on their size shows little, and it's their changes between members that test them. The runs have a frozen core, and on our test molecules r²SCAN's 2p shifts of Al, Si, P and S were on average 6 to 7% larger than all-electron PySCF's, by up to 0.6 eV, and some metals' were off by as large a share or more. A small shift whose initial- and final-state parts nearly cancel can be off by a larger one. A member with unlike atoms of an element gives the sort that its note names. Unless the quantity names an element, that atom can be of another element from one member to the next, as the one that binds comes first. Outside metals each face has its own zero, its vacuum level, so a change of binding energy between faces includes that of their potentials, and spectra wouldn't show it as it stands. Members can differ in their site and coverage, and their own records have the known errors."], "members": [{"member": "bare CoSi₂(111), ending in a Si–Co–Si trilayer", "note": "The runs have no spin, and for such a Ti cases with and without spin compare poorly.", "RPBE": -3.47, "PBEsol": -3.39}, {"member": "bare NiSi(010), in the setting Pnma, whose b is the shortest axis", "note": "The runs have no spin, and for such a Ti cases with and without spin compare poorly.", "RPBE": -4.07, "PBEsol": -3.94}, {"member": "bare NiAl(110)", "note": "The runs have no spin, and for such a Ti cases with and without spin compare poorly.", "RPBE": -3.34, "PBEsol": -3.21}, {"member": "bare RuAl(110)", "note": "The runs have no spin, and for such a Ti cases with and without spin compare poorly.", "RPBE": -3.69, "PBEsol": -3.53}]}, {"quantity": "I 3d5/2 binding energy from the Fermi level, in eV", "methods_and_checks": ["Plane-wave PAW DFT in VASP 6.6.1, as the difference of total energies with and without a core hole, corrected on a surface for the hole's periodic images. Each functional takes the same structure, which r²SCAN+rVV10 in our DFT code relaxed, mostly from a learned potential's proposal. Each element's binding energies are tied to one measured line, so the functionals' agreement on their size shows little, and it's their changes between members that test them. The runs have a frozen core, and on our test molecules r²SCAN's 2p shifts of Al, Si, P and S were on average 6 to 7% larger than all-electron PySCF's, by up to 0.6 eV, and some metals' were off by as large a share or more. A small shift whose initial- and final-state parts nearly cancel can be off by a larger one. A member with unlike atoms of an element gives the sort that its note names. Unless the quantity names an element, that atom can be of another element from one member to the next, as the one that binds comes first. Outside metals each face has its own zero, its vacuum level, so a change of binding energy between faces includes that of their potentials, and spectra wouldn't show it as it stands. Members can differ in their site and coverage, and their own records have the known errors."], "members": [{"member": "bare CoSi₂(111), ending in a Si–Co–Si trilayer", "note": "3d5/2 of I, bonded to Co and Si of the surface; its sort is unchecked against measurements", "r²SCAN": 619.47, "RPBE": 619.53, "PBEsol": 619.54}, {"member": "bare NiSi(010), in the setting Pnma, whose b is the shortest axis", "note": "3d5/2 of I, bonded to Si of the surface; its sort is unchecked against measurements", "r²SCAN": 619.21, "RPBE": 619.27, "PBEsol": 619.29}, {"member": "bare NiAl(110)", "note": "3d5/2 of I, bonded to 2 Ni and 2 Al of the surface; its sort is unchecked against measurements", "r²SCAN": 619.92, "RPBE": 619.95, "PBEsol": 619.96}, {"member": "bare RuAl(110)", "note": "3d5/2 of I, bonded to 2 Ru and Al of the surface; its sort is unchecked against measurements", "r²SCAN": 619.62, "RPBE": 619.7, "PBEsol": 619.71}], "agreement": {"margin": 0.1, "all methods": {"on_each_member's_sign": {"agree": 4, "disagree": 0}, "on_each_pair's_order": {"agree": 6, "disagree": 0}}, "RPBE against r²SCAN": {"on_each_member's_sign": {"agree": 4, "disagree": 0}, "on_each_pair's_order": {"agree": 6, "disagree": 0}, "mean_difference": 0.0575, "mean_absolute_difference_as_percent_of_the_mean_size": 0.0, "mean_absolute_difference_in_changes_between_members_as_percent_of_their_mean_size": 6.6}, "PBEsol against r²SCAN": {"on_each_member's_sign": {"agree": 4, "disagree": 0}, "on_each_pair's_order": {"agree": 6, "disagree": 0}, "mean_difference": 0.07, "mean_absolute_difference_as_percent_of_the_mean_size": 0.0, "mean_absolute_difference_in_changes_between_members_as_percent_of_their_mean_size": 7.0}}}, {"quantity": "shift from free TiI4's I bonded to Ti, in eV", "methods_and_checks": ["Plane-wave PAW DFT in VASP 6.6.1, as the difference of total energies with and without a core hole, corrected on a surface for the hole's periodic images. Each functional takes the same structure, which r²SCAN+rVV10 in our DFT code relaxed, mostly from a learned potential's proposal. Each element's binding energies are tied to one measured line, so the functionals' agreement on their size shows little, and it's their changes between members that test them. The runs have a frozen core, and on our test molecules r²SCAN's 2p shifts of Al, Si, P and S were on average 6 to 7% larger than all-electron PySCF's, by up to 0.6 eV, and some metals' were off by as large a share or more. A small shift whose initial- and final-state parts nearly cancel can be off by a larger one. A member with unlike atoms of an element gives the sort that its note names. Unless the quantity names an element, that atom can be of another element from one member to the next, as the one that binds comes first. Outside metals each face has its own zero, its vacuum level, so a change of binding energy between faces includes that of their potentials, and spectra wouldn't show it as it stands. Members can differ in their site and coverage, and their own records have the known errors."], "members": [{"member": "bare CoSi₂(111), ending in a Si–Co–Si trilayer", "note": "", "r²SCAN": -1.39, "RPBE": -1.49, "PBEsol": -1.43}, {"member": "bare NiSi(010), in the setting Pnma, whose b is the shortest axis", "note": "", "r²SCAN": -2.22, "RPBE": -2.26, "PBEsol": -2.15}, {"member": "bare NiAl(110)", "note": "", "r²SCAN": -1.41, "RPBE": -1.51, "PBEsol": -1.4}, {"member": "bare RuAl(110)", "note": "", "r²SCAN": -1.78, "RPBE": -1.8, "PBEsol": -1.66}], "agreement": {"margin": 0.1, "all methods": {"on_each_member's_sign": {"agree": 4, "disagree": 0}, "on_each_pair's_order": {"agree": 5, "disagree": 0, "too_close_to_tell": 1}}, "RPBE against r²SCAN": {"on_each_member's_sign": {"agree": 4, "disagree": 0}, "on_each_pair's_order": {"agree": 5, "disagree": 0, "too_close_to_tell": 1}, "mean_difference": -0.065, "mean_absolute_difference_as_percent_of_the_mean_size": 3.8, "mean_absolute_difference_in_changes_between_members_as_percent_of_their_mean_size": 10.5}, "PBEsol against r²SCAN": {"on_each_member's_sign": {"agree": 4, "disagree": 0}, "on_each_pair's_order": {"agree": 5, "disagree": 0, "too_close_to_tell": 1}, "mean_difference": 0.04, "mean_absolute_difference_as_percent_of_the_mean_size": 3.5, "mean_absolute_difference_in_changes_between_members_as_percent_of_their_mean_size": 18.9}}}, {"quantity": "shift from the substrate's own line, of a surface atom that the species has changed, in eV", "methods_and_checks": ["Plane-wave PAW DFT in VASP 6.6.1, as the difference of total energies with and without a core hole, corrected on a surface for the hole's periodic images. Each functional takes the same structure, which r²SCAN+rVV10 in our DFT code relaxed, mostly from a learned potential's proposal. Each element's binding energies are tied to one measured line, so the functionals' agreement on their size shows little, and it's their changes between members that test them. The runs have a frozen core, and on our test molecules r²SCAN's 2p shifts of Al, Si, P and S were on average 6 to 7% larger than all-electron PySCF's, by up to 0.6 eV, and some metals' were off by as large a share or more. A small shift whose initial- and final-state parts nearly cancel can be off by a larger one. A member with unlike atoms of an element gives the sort that its note names. Unless the quantity names an element, that atom can be of another element from one member to the next, as the one that binds comes first. Outside metals each face has its own zero, its vacuum level, so a change of binding energy between faces includes that of their potentials, and spectra wouldn't show it as it stands. Members can differ in their site and coverage, and their own records have the known errors."], "members": [{"member": "bare CoSi₂(111), ending in a Si–Co–Si trilayer", "note": "2p3/2 of surface Co bonded to 7 Si, and to I and Ti of the species; its sort is unchecked against measurements", "r²SCAN": -0.11, "RPBE": -0.13, "PBEsol": -0.11}, {"member": "bare NiSi(010), in the setting Pnma, whose b is the shortest axis", "note": "2p3/2 of surface Ni bonded to 4 Si, and to I and Ti of the species; its sort is unchecked against measurements", "r²SCAN": -0.73, "RPBE": -0.71, "PBEsol": -0.69}, {"member": "bare NiAl(110)", "note": "2p3/2 of surface Ni bonded to 6 Al and 4 Ni, and to Ti of the species; its sort is unchecked against measurements", "r²SCAN": 0.47, "RPBE": 0.41, "PBEsol": 0.4}, {"member": "bare RuAl(110)", "note": "3d5/2 of surface Ru bonded to 6 Al and 4 Ru, and to Ti and I of the species; its sort is unchecked against measurements", "r²SCAN": 0.46, "RPBE": 0.45, "PBEsol": 0.45}], "agreement": {"margin": 0.1, "all methods": {"on_each_member's_sign": {"agree": 4, "disagree": 0}, "on_each_pair's_order": {"agree": 5, "disagree": 0, "too_close_to_tell": 1}}, "RPBE against r²SCAN": {"on_each_member's_sign": {"agree": 4, "disagree": 0}, "on_each_pair's_order": {"agree": 5, "disagree": 0, "too_close_to_tell": 1}, "mean_difference": -0.0175, "mean_absolute_difference_as_percent_of_the_mean_size": 6.2, "mean_absolute_difference_in_changes_between_members_as_percent_of_their_mean_size": 6.0}, "PBEsol against r²SCAN": {"on_each_member's_sign": {"agree": 4, "disagree": 0}, "on_each_pair's_order": {"agree": 5, "disagree": 0, "too_close_to_tell": 1}, "mean_difference": -0.01, "mean_absolute_difference_as_percent_of_the_mean_size": 6.8, "mean_absolute_difference_in_changes_between_members_as_percent_of_their_mean_size": 8.2}}}]}